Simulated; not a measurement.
{"formula": "C9H9Cl3", "space_group": "P-1", "property": "band gap under pressure", "method": {"name": "r²SCAN+rVV10, from cells of slightly less and more volume with the shape and atoms relaxed, at 0 K", "program": "dft", "known_error": "In our tests of r²SCAN on nine mostly stiff crystals without moments, the gap's dE/d ln V was on average 1.0 eV from the measured one and its dE/dP 7 meV per GPa, though a soft crystal's error per GPa can be many times that."}, "notes": ["Its molecules, chains or layers are only weakly bound to one another, so the modulus, and any slope per GPa, is rough.", "The remaining notes are on the crystal's structure and ground state.", "In a crystal of molecules, the gap in r²SCAN+rVV10 was typically 35 to 45% narrower than by G₀W₀ in our tests."], "caution": "Some of these results are doubtful; see the notes after them.", "values": {"gap_slope_with_pressure_meV_per_GPa": -10.1, "gap_slope_with_log_volume_eV": 0.13, "least_direct_gap_slope_with_log_volume_eV": 1.53, "hydrostatic_bulk_modulus_GPa": 12.6}, "structure": {"cell": {"a": 7.296, "b": 8.668, "c": 8.713, "alpha": 120.04, "beta": 107.97, "gamma": 92.19}, "sites": [["C", "2i", 0.2176, 0.2118, 0.1092], ["C", "2i", 0.2356, 0.3334, 0.312], ["C", "2i", 0.2423, 0.5205, 0.3913], ["C", "2i", 0.2461, 0.2712, 0.4337], ["C", "2i", 0.2561, 0.3813, 0.622], ["C", "2i", 0.2582, 0.6423, 0.5791], ["C", "2i", 0.2606, 0.3016, 0.7402], ["C", "2i", 0.2617, 0.5656, 0.6879], ["C", "2i", 0.2721, 0.8429, 0.6635], ["H", "2i", 0.0922, 0.226, 0.0133], ["H", "2i", 0.1257, 0.1952, 0.6733], ["H", "2i", 0.1468, 0.8823, 0.7059], ["H", "2i", 0.1974, 0.0688, 0.0651], ["H", "2i", 0.2758, 0.8815, 0.5635], ["H", "2i", 0.2732, 0.4053, 0.8839], ["H", "2i", 0.3494, 0.2504, 0.0901], ["H", "2i", 0.3853, 0.2366, 0.7504], ["H", "2i", 0.406, 0.9228, 0.7933], ["Cl", "2i", 0.2286, 0.6017, 0.2422], ["Cl", "2i", 0.246, 0.0414, 0.3502], ["Cl", "2i", 0.2748, 0.7138, 0.921]], "relaxed_in": "r²SCAN+rVV10", "starting_structure": "a measured one from the Crystallography Open Database"}, "ground_state": {"method": "r²SCAN+rVV10", "program": "dft", "energy_above_hull_meV_per_atom": 119, "band_gap_eV": 4.13, "magnetic_order": "none"}, "notes_on_the_results": {"notes": ["With 2% less and more volume (steps of 0.02 in ln V), and the shape and atoms relaxed, the pressure changes by +0.27 and −0.23 GPa, which is a bulk modulus of 12.6 GPa. Each 1% of volume changes a by 0.45%, b by 0.25% and c by 0.25%, and the angles too.", "The r²SCAN+rVV10 gap changes by −2 meV when squeezed and by +3 meV when stretched, so dE/d ln V is 0.13 eV and dE/dP is −10.1 meV per GPa.", "The least direct gap changes by −31 meV when squeezed and by +30 meV when stretched, so its dE/d ln V is 1.53 eV and its dE/dP is −121.4 meV per GPa.", "A slope of under 1 eV in the volume is within the method's error, so even its sign is unsure."]}, "run_times": {"this_property": ["r²SCAN+rVV10 relaxation in a fixed cell, 11 runs (42 atoms, 100 k-points): from 18 s (1 step) to 93 s (7 steps) on 16 vCPUs (Intel Xeon), summing to 10 min.", "r²SCAN+rVV10 single point with band energies, 3 runs (42 atoms, bands at 55 k-points): from 17 s (3×3×3 k-mesh) to 23 s (24 k-points) on 16 vCPUs (Intel Xeon), summing to 58 s.", "Together these used 3.0 vCPU-hours."]}}